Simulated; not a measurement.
{"formula": "SrTiNbIr2", "space_group": "I-4m2", "property": "orbital make-up of the electronic states", "method": {"name": "r²SCAN, with Löwdin's projections of the states", "program": "our DFT code", "known_error": "In our tests on 61 crystals, our DFT code and VASP agreed within 0.05 eV on a centre and 1 point on a share nine times in ten, but another choice of orbitals often changes a share by 10 to 60% of itself, and typically moves a centre by 0.1 eV, or by 0.3 for an early metal's d and 0.7 for a metal's p."}, "notes": ["Our DFT code projects the states on free atoms' orbitals, made orthogonal by Löwdin's method, and our own script averages over energy, so counts and shares are approximate.", "A shell's centre is the mean energy of the middle 80% of its filled states, over all its element's atoms, and its marks are the means around their 10% and 90% points. Its count includes its share of the bonds, so a formally empty shell has one too.", "Energies are from the Fermi level, and states are counted down to −12 eV, or −17 for Ti 3d and Nb 4d. A shell may have gaps between its marks, so its centre is a mean and needn't be a level. Weight in a distant band can pull a mark far out, and the centre too.", "Densities of states are of both spins, and are converged to about 5%, except beside narrow peaks and in dips. Those at the Fermi level are averaged over about 0.1 eV, so beside a steep edge they take in its tail.", "The rest of the states lies in shells that aren't named, such as most elements' outer s, or in no orbital, as between the atoms. Most metals' empty p shells aren't projected on, so their neighbours' counts and shares take in part of that weight.", "The empty d shell of Sr is projected on for the shares, and not for the counts.", "The d shell of Sr is wide enough to take in part of the neighbours' states, so its weight at the Fermi level can be too high.", "These states are calculated without spin–orbit coupling, which would split Ir 5d."], "values": {"filled_shells": {"Ti 3d": {"electrons_per_atom": 2.8, "centre_eV": -2.14, "lower_mark_eV": -4.0, "upper_mark_eV": -0.2}, "Nb 4d": {"electrons_per_atom": 4.4, "centre_eV": -2.53, "lower_mark_eV": -4.3, "upper_mark_eV": -0.3}, "Ir 5d": {"electrons_per_atom": 8.0, "centre_eV": -3.24, "lower_mark_eV": -4.2, "upper_mark_eV": -1.9}}, "states_at_the_fermi_level_per_eV_per_atom": 0.63, "mean_states_per_eV_per_atom_in_ranges_from_the_fermi_level": {"−1.5 to 0 eV": 0.68, "−0.3 to 0 eV": 0.83, "0 to 0.3 eV": 0.44, "0 to 1.5 eV": 0.78}, "shares_at_the_fermi_level_percent": {"Nb 4d": 30, "Ti 3d": 29, "Ir 5d": 14, "Sr 4d": 13, "the rest": 14}, "states_at_the_fermi_level_per_eV_per_atom_of_its_element": {"Sr 4d": 0.4, "Ti 3d": 0.9, "Nb 4d": 0.95, "Ir 5d": 0.22}}, "structure": {"cell": {"a": 4.419, "c": 10.622}, "sites": [["Sr", "2a", 0, 0, 0], ["Ti", "2c", 0, 0.5, 0.25], ["Nb", "2d", 0, 0.5, 0.75], ["Ir", "4e", 0, 0, 0.3754]], "relaxed_in": "r²SCAN", "starting_structure": "a calculated one from the Alexandria database"}, "ground_state": {"method": "r²SCAN", "program": "our DFT code", "energy_above_hull_meV_per_atom": 26, "magnetic_order": "none"}, "notes_on_the_results": {"notes": ["Within 1.5 eV of the Fermi level the density of states, per eV and atom and averaged over about 0.1 eV, is highest (1.81) at the upper end of that range. Within 1.5 eV of the Fermi level it is lowest (0.34) at +0.25 eV."]}, "run_times": {"this_property": ["Our DFT code, r²SCAN single point with density of states, 2 runs (5 atoms, 9×9×9 k-mesh, 16×16×16 k-mesh for the density of states): 51 to 53 s each on 4 vCPUs (AMD EPYC).", "Of these, the runs added for the analysis of the shells (methods run: r²SCAN) used 3.5 vCPU-minutes.", "Of these, the runs added for the analysis of the Fermi level (methods run: r²SCAN) used 3.4 vCPU-minutes.", "A calculation may also rest on runs that weren't added for it."]}}